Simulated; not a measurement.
{"formula": "CoNi5Cu2", "space_group": "I4/mmm", "property": "orbital make-up of the electronic states", "method": {"name": "r²SCAN, with Löwdin's projections of the states", "program": "our DFT code", "known_error": "In our tests on 61 crystals, our DFT code and VASP agreed within 0.05 eV on a centre and 1 point on a share nine times in ten, but another choice of orbitals often changes a share by 10 to 60% of itself, and typically moves a centre by 0.1 eV, or by 0.3 for an early metal's d and 0.7 for a metal's p."}, "notes": ["Our DFT code projects the states on free atoms' orbitals, made orthogonal by Löwdin's method, and our own script averages over energy, so counts and shares are approximate.", "A shell's centre is the mean energy of the middle 80% of its filled states, over all its element's atoms, and its marks are the means around their 10% and 90% points. Its count includes its share of the bonds, so a formally empty shell has one too.", "Energies are from the Fermi level, and states are counted down to −12 eV. A shell may have gaps between its marks, so its centre is a mean and needn't be a level. Weight in a distant band can pull a mark far out, and the centre too.", "Densities of states are of both spins, and are converged to about 5%, except beside narrow peaks and in dips. Those at the Fermi level are averaged over about 0.1 eV, so beside a steep edge they take in its tail.", "The rest of the states lies in shells that aren't named, such as most elements' outer s, or in no orbital, as between the atoms. Most metals' empty p shells aren't projected on, so their neighbours' counts and shares take in part of that weight.", "The remaining notes are on the crystal's structure and ground state.", "r²SCAN puts the magnetic metals Cr, Fe and Co too low in energy beside many of their compounds, so one that has been made can seem unstable, most of all where that element is among its competing phases.", "r²SCAN can give a metal moments that are too large, or that the real one lacks, and can choose the wrong order."], "caution": "The crystal's structure or ground state is in some doubt; see the notes after the results.", "values": {"filled_shells": {"Co 3d": {"electrons_per_atom": 7.7, "centre_eV": -3.33, "lower_mark_eV": -5.2, "upper_mark_eV": -1.1}, "Ni 3d": {"electrons_per_atom": 8.8, "centre_eV": -2.24, "lower_mark_eV": -4.3, "upper_mark_eV": -0.7}, "Cu 3d": {"electrons_per_atom": 9.8, "centre_eV": -2.95, "lower_mark_eV": -4.4, "upper_mark_eV": -1.4}}, "states_at_the_fermi_level_per_eV_per_atom": 0.61, "mean_states_per_eV_per_atom_in_ranges_from_the_fermi_level": {"−1.5 to 0 eV": 1.59, "−0.3 to 0 eV": 0.65, "0 to 0.3 eV": 1.08, "0 to 1.5 eV": 0.64}, "shares_at_the_fermi_level_percent": {"Ni 3d": 59, "Co 3d": 17, "Cu 3d": 7, "the rest": 17}, "states_at_the_fermi_level_per_eV_per_atom_of_its_element": {"Co 3d": 0.81, "Ni 3d": 0.58, "Cu 3d": 0.16}}, "structure": {"cell": {"a": 3.539, "c": 13.783}, "sites": [["Co", "2a", 0, 0, 0], ["Ni", "2b", 0, 0, 0.5], ["Ni", "8g", 0, 0.5, 0.1206], ["Cu", "4e", 0, 0, 0.2502]], "relaxed_in": "r²SCAN", "starting_structure": "a calculated one from the Alexandria database"}, "ground_state": {"method": "r²SCAN", "program": "our DFT code", "energy_above_hull_meV_per_atom": 35, "magnetic_order": "antiferromagnetic", "kind_of_order_is_decided_in_this_method": false}, "notes_on_the_results": {"notes": ["Within 1.5 eV of the Fermi level the density of states, per eV and atom and averaged over about 0.1 eV, is highest (2.93) at the lower end of that range. Within 1.5 eV of the Fermi level it is lowest (0.30) at +1.15 eV.", "The remaining notes are on the crystal's structure and ground state.", "The magnetic order is undecided, since the lowest states are too close to rank with confidence."]}, "run_times": {"this_property": ["Our DFT code, r²SCAN single point with density of states (16 atoms, 300 k-points, 1,805-point k-mesh for the density of states, spin-polarised): 1.8 min on 16 vCPUs (AMD EPYC)."]}}